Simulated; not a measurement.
{"defect": "interstitial H", "place": "1.0 Å into the GaAs from interface 2, the lower As-terminated (001) face of GaAs under Al₂O₃", "stack": "Al₂O₃ on As-terminated GaAs(001)", "series": ["interstitial H in a stack of Al₂O₃ on As-terminated GaAs(001), by its depth at interface 2, the lower As-terminated (001) face of GaAs under Al₂O₃"], "model": "The clean cell has 242 atoms and is 11.3 × 11.3 Å in the plane. It repeats 19 Å of GaAs and 12 Å of amorphous Al₂O₃, with no vacuum. The cell is a periodic stack of 19 Å of GaAs(001), at its own r²SCAN lattice in the plane, and 12 Å of amorphous Al₂O₃, of about 3.1 g/cm³. The channel's two faces have 12 As–Al and 4 As–H bonds, and 4 As–As between their own atoms. The film has just enough oxygen to close every shell. The learned potentials NEP89 and PET-MAD melted the film and cooled it over about 110 ps, with restraints that kept the faces' chosen bonds, the layers and a small dipole, and kept it from crystallising. It was chosen from several such quenches for a clean gap and a weak field in the channel, in r²SCAN. r²SCAN made and undid 24 defects in it, to let it settle, and relaxed its atoms and its period. A real interface has many local structures, and this is only one model. Its faces' As was allowed to bond to the film's metal but not to O, which sets a large dipole. Eight As atoms there are threefold. In HSE06 the film's bands, and probably its defects' levels with them, lie 1.0 eV lower against the channel than on a cation-terminated (001) face, and the barrier for electrons is 0.4 eV in place of 1.4. Measured barriers are nearer the latter.", "method": "Plane-wave PAW DFT in our DFT code, with waves that fade out about a cutoff of 510 eV and end at 561, the one k-point (¼, ¼, ¼) and 0.01 eV of Gaussian smearing. The meta-GGA r²SCAN and the screened hybrid HSE06 each relaxed all the atoms, at a fixed lattice. The learned potential PET-MAD, which knows no charge, relaxed 78 starts near this site and proposed 32 forms. Rough neutral single points, and then the relaxed states' orbitals, suggested which charges could be stable with the Fermi level between about -1.6 and 1.8 eV on HSE06's scale below. No charge past ±4 was tried, nor past ±2 in a cell that differs from the clean one only by an O atom or an added H. r²SCAN relaxed the likeliest forms, and some that were built by rule, with the charge +1, 0 or −1. In each charge that it held, it also relaxed any new form among the lowest two that another learned potential found from those forms and 32 or more distortions. That search had two rounds, whose starts and forms are counted together, repeats included. The second had more and other distortions, and handed up to twice as many forms to r²SCAN. HSE06 relaxed the lowest of them and further starts, with the charge +1, 0 or −1. Each charge's lowest state was then solved again, in every functional, with a free spin and a search for lower electronic states. A charge counts only if it stays at the defect. Its periodic images are removed by this study's own solution of Komsa and Pasquarello's model, with a Gaussian charge and a fitted dipole between layers of calculated permittivity, lined up at the far atoms. As a check, HSE06 relaxed each state again in a cell of twice the area, without that search. A layer's band edges are calculated apart, in the same functional on a k-mesh, and lined up by the potential at its inner atoms. They are the bulk material's, and lack a thin layer's confinement, though a monolayer's are those of the lone sheet. A crystal's have r²SCAN's shift from spin–orbit coupling, which nothing else has, and a glass's lie in the tails of its bands. No energy has vibrations or temperature.", "known_errors": "Against 10 measured levels of dangling bonds at Si and SiC under SiO₂, HSE06 was 0.58 eV off on average (28% of the gap). That failed our check, as it did no better between like cases than predicting no change. On Si its +1/0 levels were on average 0.31 eV too low (28%), and its 0/−1 levels 0.13 eV too high (12%). On SiC those of a C adatom over a second-layer C, which may not be the measured centre, were 2.01 eV too high (62%). Against 46 measured levels of main-group defects in bulk crystals, placed in the middle of such stacks' channels, HSE06 gave a value for 43, and was 0.13 eV off on average (7% of the gap). That missed our marks, but beat predicting no change between like cases. Against 24 measured levels of transition metals placed likewise, HSE06 was 0.18 eV off on average (13% of the gap). That passed our check. Against 9 measured levels in insulators, which are less surely assigned, HSE06 gave a value for 7, and was 0.54 eV off on average (8% of the insulator's calculated gap), mostly too low. That missed our marks, but beat predicting no change between like cases. Against 36 measured valence offsets at insulators, HSE06 was 0.73 eV off on average (36% of their size), mostly too low. That missed our marks, but beat predicting no change between like cases. HSE06's isotropic hyperfine couplings were a median of 22% from 9 measured ones. That missed our marks, but beat predicting no change between like cases. This stack's HSE06 barrier for holes from GaAs into amorphous Al₂O₃, as a mean over its interfaces, is 1.01 eV (36%) over the median of 3 laboratories' measurements, which span 0.7 eV. This stack's HSE06 barrier for electrons from the valence edge of GaAs into amorphous Al₂O₃, as a mean over its interfaces, is 1.87 eV (54%) under the median of 2 laboratories' measurements. A 4×4 k-mesh moved r²SCAN's formation energies of seven defects by up to 0.03 eV (about 1%) in a stack on Si that is 12 Å wide, and a Si vacancy's by 0.18 eV (about 5%) in one of 11 Å. The search for forms had one round unless the method says two, and it can miss a lower one, above all in a glass. After one round, a harder search put some charge over 0.1 eV lower in r²SCAN in 18 of 70 random defects, by 0.55 eV on average (19% of those formation energies) and up to 1.3. After two, a third round did so in 8 of 50 others, by 0.47 eV on average (23% of those formation energies) and up to 1.0. A state with fewer than two unpaired electrons had our DFT code's light search for lower electronic states, and its standard one lowered none of 180 such states. In 139 defects, VASP's r²SCAN levels on the same structures differed by 0.02 eV on average (0.8% of the first layer's HSE06 gap).", "conventions": "Edges, levels and orbitals count from each functional's own valence edge of GaAs, where that layer comes nearest to the defect. A formation energy has the Fermi level there, and exchanges atoms with H₂ molecules. Atoms keep their numbers in the clean stack. The near atoms' places count from the defect's centre, with z across the layers. Each is at its periodic image nearest that, so a bond may cross the cell's edge. An IAO charge is an atom's charge in our DFT code's intrinsic atomic orbitals. A distortion includes any shift of whole layers against each other, which so small a cell can exaggerate.", "band_edges_eV": {"HSE06": {"GaAs": {"valence": 0.0, "conduction": 1.25}, "amorphous Al₂O₃": {"valence": -3.64, "conduction": 1.79}}, "HISS": {"GaAs": {"valence": 0.0, "conduction": 1.62}, "amorphous Al₂O₃": {"valence": -4.22, "conduction": 2.29}}, "TASK": {"GaAs": {"valence": 0.0, "conduction": 1.56}, "amorphous Al₂O₃": {"valence": -3.36, "conduction": 2.76}}, "r²SCAN": {"GaAs": {"valence": 0.0, "conduction": 0.85}, "amorphous Al₂O₃": {"valence": -3.06, "conduction": 1.32}}, "G₀W₀ from HSE06, in the bulk crystal, on HSE06's scale, with no like correction to the defect's levels": {"known_error": "G₀W₀'s edges aren't shown to be better than the hybrids'. It has no vertex terms or vibrations, its gap of Si is 1.41 eV, or 26% over the 1.12 measured at room temperature, and a start from r²SCAN made seven crystals' gaps 6 to 15% narrower.", "GaAs": {"valence": -0.58, "conduction": 0.91}}}, "lowest held charges as the Fermi level rises through the gap of GaAs": {"HSE06": ["+1", "−1"], "HISS": ["+1", "−1"], "TASK": ["+1", "−1"], "r²SCAN": ["+1", "−1"]}, "charge_transition_levels": [{"charges": "+1/0", "eV": {"HSE06": 1.09, "HISS": 1.3, "TASK": 0.83, "r²SCAN": 0.74}, "against GaAs": {"in the gap": ["HSE06", "HISS", "TASK", "r²SCAN"]}, "in_HSE06": {"both_charges_can_be_the_lowest": false, "mass_weighted_distortion_angstrom_root_u": 15.9, "note": "The two charges differ in their bonds, so the distortion and any relaxation energy include that rebonding, which may have a barrier.", "note_on_the_distortion": "Its largest move is As7's, about 6 Å from the defect, and may be a rearrangement of the stack's own. The atoms within 5 Å of the defect give 8.3 Å√u.", "from the edges of GaAs, eV": {"over_valence": 1.09, "under_conduction": 0.16}, "from the edges of amorphous Al₂O₃, eV": {"over_valence": 4.74, "under_conduction": 0.7}, "at the fixed atoms of charge 0": {"vertical_level_eV": 0.22, "relaxation_energy_eV": 0.87}, "eV in a cell of twice the area": 1.06}}, {"charges": "+1/−1", "eV": {"HSE06": 0.85, "HISS": 1.06, "TASK": 0.6, "r²SCAN": 0.57}, "against GaAs": {"in the gap": ["HSE06", "HISS", "TASK", "r²SCAN"]}, "in_HSE06": {"both_charges_can_be_the_lowest": true, "mass_weighted_distortion_angstrom_root_u": 19.0, "note": "The two charges differ in their bonds, so the distortion and any relaxation energy include that rebonding, which may have a barrier.", "note_on_the_distortion": "Its largest move is As7's, about 6 Å from the defect, and may be a rearrangement of the stack's own. The atoms within 5 Å of the defect give 11.5 Å√u.", "from the edges of GaAs, eV": {"over_valence": 0.85, "under_conduction": 0.4}, "from the edges of amorphous Al₂O₃, eV": {"over_valence": 4.49, "under_conduction": 0.94}, "eV in a cell of twice the area": 0.87}}, {"charges": "0/−1", "eV": {"HSE06": 0.61, "HISS": 0.82, "TASK": 0.37, "r²SCAN": 0.41}, "against GaAs": {"in the gap": ["HSE06", "HISS", "TASK", "r²SCAN"]}, "in_HSE06": {"both_charges_can_be_the_lowest": false, "mass_weighted_distortion_angstrom_root_u": 10.6, "that without the shift of the whole GaAs against the rest": 9.6, "note": "The two charges differ in their bonds, so the distortion and any relaxation energy include that rebonding, which may have a barrier.", "from the edges of GaAs, eV": {"over_valence": 0.61, "under_conduction": 0.64}, "from the edges of amorphous Al₂O₃, eV": {"over_valence": 4.25, "under_conduction": 1.18}, "at the fixed atoms of charge 0": {"vertical_level_eV": 1.29, "relaxation_energy_eV": 0.68}, "eV in a cell of twice the area": 0.68}}], "U = E(q+1) + E(q−1) − 2E(q), in eV, by q": {"0": {"HSE06": -0.48, "HISS": -0.48, "TASK": -0.46, "r²SCAN": -0.33}}, "charge_states": [{"charge": "+1", "formation_energy_eV": {"HSE06": -0.63, "HISS": -0.97, "r²SCAN": -0.37}, "in_HSE06": {"net_spin_moment_mu_B": 0, "atoms": [{"atom": "H243", "bonds_angstrom": {"As1": 1.533}, "iao_charge": -0.03}, {"atom": "As1", "bonds_angstrom": {"H243": 1.533, "Ga10": 2.461, "Al162": 2.539, "Ga9": 2.662}, "bond_angles_degrees": [92.4, 95.7, 99.2, 106.1, 106.2, 143.6], "iao_charge": -0.1, "iao_charge_in_the_clean_stack": -0.12}, {"atom": "As8", "bonds_angstrom": {"Al211": 2.336, "Ga14": 2.403, "Ga11": 2.469}, "bond_angles_degrees": [97.5, 104.2, 131.0], "iao_charge": -0.35, "iao_charge_in_the_clean_stack": -0.07}, {"atom": "As2", "bonds_angstrom": {"Ga12": 2.48, "As7": 2.503, "Ga13": 2.533}, "bond_angles_degrees": [101.3, 101.8, 105.1], "iao_charge": -0.1, "iao_charge_in_the_clean_stack": -0.38}, {"atom": "Al154", "bonds_angstrom": {"O148": 1.756, "O125": 1.771, "O143": 1.798, "O236": 1.943}, "bond_angles_degrees": [87.9, 89.3, 92.3, 115.0, 116.4, 128.5], "iao_charge": 1.24, "iao_charge_in_the_clean_stack": 1.08}, {"atom": "O148", "bonds_angstrom": {"Al154": 1.756, "Al209": 1.792, "Al214": 1.87}, "bond_angles_degrees": [104.3, 118.8, 129.8], "iao_charge": -0.89, "iao_charge_in_the_clean_stack": -0.86}, {"atom": "Al163", "bonds_angstrom": {"O199": 1.735, "O236": 1.742, "O138": 1.78, "O157": 1.811}, "bond_angles_degrees": [98.3, 108.9, 109.1, 110.4, 112.4, 116.3], "iao_charge": 1.37, "iao_charge_in_the_clean_stack": 1.33}, {"atom": "O172", "bonds_angstrom": {"Al191": 1.671, "Al128": 1.708}, "bond_angles_degrees": [161.1], "iao_charge": -0.96, "iao_charge_in_the_clean_stack": -0.91}], "new_bonds_angstrom": {"As1–H243": 1.53, "As2–As7": 2.5, "Al154–O236": 1.94, "O158–Al231": 2.06}, "broken_bonds_angstrom": {"As1–As8": 3.53, "As2–Al154": 2.84, "O148–Al163": 3.09, "O172–Al190": 2.9, "Al191–O236": 3.12}, "largest_move_of_a_host_atom_angstrom": {"within 5 Å": 1.45, "beyond": 1.56}, "included_correction_for_periodic_images_eV": -0.01, "near_atoms_angstrom": {"H243": [-0.29, -1.01, -0.3], "As2": [1.64, 1.61, 0.14], "As1": [-1.42, -2.02, -0.06], "O148": [0.54, 0.19, -2.59], "Ga12": [-0.21, 2.52, 1.51], "Ga13": [2.51, -0.26, 1.62], "Al214": [-1.2, -0.28, -3.09], "As17": [-1.59, 0.9, 2.79], "Al154": [1.0, 1.88, -2.61], "Ga9": [-3.1, -0.47, 1.3], "O196": [-1.91, 1.28, -2.55], "Al209": [1.52, -1.27, -2.97], "Ga10": [-0.11, -3.26, 1.62], "As18": [1.19, -1.77, 3.05], "O158": [-0.26, -2.01, -3.2], "H107": [-2.9, 2.45, 0.3], "As3": [-1.9, 3.54, -0.02], "Al162": [-1.11, -3.27, -2.25], "O125": [-0.05, 3.31, -2.62], "O143": [2.77, 2.19, -2.64], "As7": [3.49, 3.28, 0.33], "O236": [0.98, 1.94, -4.56], "O138": [1.63, -0.96, -4.84], "Al163": [2.01, 0.72, -5.25], "As8": [-4.13, -4.27, 0.2], "Ga11": [-3.11, 5.16, 1.38], "O157": [3.74, 1.14, -4.92], "Ga14": [5.59, -3.41, 1.75], "Al211": [-5.47, -4.19, -1.71], "O199": [2.05, 0.88, -6.98], "Al191": [1.8, 2.59, -7.5], "O172": [2.01, 2.38, -9.14], "Al128": [1.66, 2.15, -10.8]}}, "change of HSE06's formation energy in a cell of twice the area, eV": 0.06, "higher_forms_without_the_electronic_search": {"HSE06": [{"eV_higher": 0.14, "net_spin_moment_mu_B": 0, "new_bonds_angstrom": {"As2–H243": 1.52, "Al154–O236": 1.95}, "broken_bonds_angstrom": {"As2–Al154": 2.86, "O148–Al163": 2.79, "O172–Al190": 2.81, "Al191–O236": 3.02}}], "r²SCAN": [{"eV_higher": 0.11, "net_spin_moment_mu_B": 0, "new_bonds_angstrom": {"As2–H243": 1.52, "Al154–O236": 1.94}, "broken_bonds_angstrom": {"As2–Al154": 2.88, "O148–Al163": 2.81, "O172–Al190": 2.82, "Al191–O236": 3.03}}, {"eV_higher": 0.15, "net_spin_moment_mu_B": 0, "new_bonds_angstrom": {"As2–H243": 1.51}, "broken_bonds_angstrom": {"Al180–O194": 2.62, "O215–Al223": 2.64}}, {"eV_higher": 0.74, "net_spin_moment_mu_B": 0, "new_bonds_angstrom": {"As1–H243": 1.5, "O132–Al162": 1.85}, "broken_bonds_angstrom": {"As1–Al162": 3.92, "O132–Al174": 2.74}}, {"eV_higher": 0.95, "net_spin_moment_mu_B": 0, "new_bonds_angstrom": {"As1–H243": 1.52}, "broken_bonds_angstrom": {"As1–Ga9": 3.59}}, {"eV_higher": 1.23, "net_spin_moment_mu_B": 0, "new_bonds_angstrom": {"As1–H243": 1.54}, "broken_bonds_angstrom": {"As1–Ga10": 3.47}}]}}, {"charge": "0", "formation_energy_eV": {"HSE06": 0.46, "HISS": 0.34, "r²SCAN": 0.37}, "in_HSE06": {"net_spin_moment_mu_B": 1, "atoms": [{"atom": "H243", "bonds_angstrom": {"As2": 1.524}, "iao_charge": 0.0}, {"atom": "As1", "bonds_angstrom": {"Ga10": 2.438, "Al162": 2.489, "Ga9": 2.647}, "bond_angles_degrees": [105.2, 105.9, 148.6], "iao_charge": -0.25, "iao_charge_in_the_clean_stack": -0.12}, {"atom": "As8", "bonds_angstrom": {"Al211": 2.39, "Ga14": 2.435, "Ga11": 2.498}, "bond_angles_degrees": [94.3, 102.9, 125.9], "iao_charge": -0.19, "iao_charge_in_the_clean_stack": -0.07}, {"atom": "O148", "bonds_angstrom": {"Al154": 1.76, "Al209": 1.782, "Al214": 1.853}, "bond_angles_degrees": [105.9, 121.2, 130.9], "iao_charge": -0.9, "iao_charge_in_the_clean_stack": -0.86}, {"atom": "Al163", "bonds_angstrom": {"O236": 1.735, "O199": 1.743, "O138": 1.781, "O157": 1.805}, "bond_angles_degrees": [98.6, 105.8, 107.2, 110.3, 114.1, 119.0], "iao_charge": 1.37, "iao_charge_in_the_clean_stack": 1.33}, {"atom": "O172", "bonds_angstrom": {"Al191": 1.675, "Al128": 1.706}, "bond_angles_degrees": [161.8], "iao_charge": -0.96, "iao_charge_in_the_clean_stack": -0.91}, {"atom": "Al190", "bonds_angstrom": {"O201": 1.735, "O199": 1.75, "O156": 1.769, "O131": 1.806}, "bond_angles_degrees": [100.9, 105.8, 107.4, 110.5, 113.4, 117.5], "iao_charge": 1.39, "iao_charge_in_the_clean_stack": 1.35}, {"atom": "Al191", "bonds_angstrom": {"O172": 1.675, "O199": 1.802, "O232": 1.855, "O222": 1.876}, "bond_angles_degrees": [98.1, 98.1, 101.1, 113.2, 115.7, 123.7], "iao_charge": 1.37, "iao_charge_in_the_clean_stack": 1.36}], "new_bonds_angstrom": {"As2–H243": 1.52, "Al154–O236": 1.99, "O158–Al231": 2.04}, "broken_bonds_angstrom": {"As1–As8": 3.03, "O148–Al163": 2.98, "O172–Al190": 2.88, "Al191–O236": 3.1}, "largest_move_of_a_host_atom_angstrom": {"within 5 Å": 0.77, "beyond": 0.85}, "hirshfeld_spins": {"As1": 0.37, "As8": 0.19, "Al211": 0.06}, "hyperfine_couplings_MHz": [{"atom": "As8", "isotope": "As-75", "isotropic": 842.1, "principal_values": [778.8, 788.9, 958.7]}, {"atom": "As1", "isotope": "As-75", "isotropic": 303.9, "principal_values": [173.3, 177.0, 561.3]}, {"atom": "As7", "isotope": "As-75", "isotropic": 160.4, "principal_values": [152.2, 155.2, 173.8]}, {"atom": "Al211", "isotope": "Al-27", "isotropic": 128.5, "principal_values": [122.8, 123.9, 138.9]}], "localised_orbitals": [{"eV": 1.23, "spin": "down", "filling": 0.0, "share_on_the_near_atoms": 0.45, "largest_shares": {"As1": 0.26, "As8": 0.15, "Al211": 0.06, "H243": 0.06}}], "included_correction_for_periodic_images_eV": -0.04, "near_atoms_angstrom": {"H243": [0.0, 0.0, 0.0], "As2": [1.08, 1.07, 0.1], "O148": [0.51, 0.15, -2.68], "As1": [-1.71, -2.25, -0.05], "Ga12": [-0.27, 2.49, 1.53], "Ga13": [2.49, -0.28, 1.62], "Al154": [0.98, 1.84, -2.53], "Al214": [-1.24, -0.34, -3.06], "Ga9": [-3.1, -0.43, 1.28], "As17": [-1.64, 0.93, 2.85], "O196": [-1.96, 1.23, -2.53], "Ga10": [-0.14, -3.19, 1.55], "Al209": [1.49, -1.31, -2.96], "As18": [1.18, -1.77, 3.05], "O158": [-0.29, -2.07, -3.19], "H107": [-2.95, 2.51, 0.34], "As3": [-1.92, 3.56, 0.0], "Al162": [-1.15, -3.32, -2.23], "O236": [1.03, 1.95, -4.51], "O138": [1.62, -1.0, -4.83], "Al163": [2.01, 0.7, -5.2], "As8": [-4.03, -4.18, 0.2], "Ga11": [-3.03, 5.22, 1.43], "O157": [3.72, 1.16, -4.84], "Ga14": [5.63, -3.35, 1.75], "Al211": [-5.55, -4.33, -1.64], "O199": [2.06, 0.86, -6.93], "O232": [0.04, 2.84, -6.88], "O131": [3.08, -1.77, -7.21], "Al191": [1.79, 2.56, -7.45], "O222": [3.29, 3.33, -6.62], "Al190": [2.61, -0.29, -8.13], "O201": [1.43, -0.95, -9.22], "O172": [1.99, 2.34, -9.1], "O156": [4.04, 0.26, -9.02], "Al128": [1.65, 2.13, -10.76]}}, "change of HSE06's formation energy in a cell of twice the area, eV": 0.03, "higher_forms_without_the_electronic_search": {"HSE06": [{"eV_higher": 0.06, "net_spin_moment_mu_B": 1, "new_bonds_angstrom": {"As2–H243": 1.52}, "broken_bonds_angstrom": {"Al180–O194": 2.65, "O215–Al223": 2.56}}], "r²SCAN": [{"eV_higher": 0.07, "net_spin_moment_mu_B": 1, "new_bonds_angstrom": {"As2–H243": 1.53}, "broken_bonds_angstrom": {"As1–As8": 2.87, "Al180–O194": 2.7, "O215–Al223": 2.61}}, {"eV_higher": 0.27, "net_spin_moment_mu_B": 1, "new_bonds_angstrom": {"As1–H243": 1.54, "Al154–O236": 1.99, "O158–Al231": 2.03}, "broken_bonds_angstrom": {"As1–As8": 3.46, "O148–Al163": 3.02, "O172–Al190": 2.89, "Al191–O236": 3.11}}]}}, {"charge": "−1", "formation_energy_eV": {"HSE06": 1.07, "HISS": 1.16, "r²SCAN": 0.78}, "in_HSE06": {"net_spin_moment_mu_B": 0, "atoms": [{"atom": "H243", "bonds_angstrom": {"As1": 1.546}, "iao_charge": -0.01}, {"atom": "As1", "bonds_angstrom": {"H243": 1.546, "Ga10": 2.425, "Al162": 2.483, "Ga9": 2.571}, "bond_angles_degrees": [90.9, 92.7, 93.3, 105.1, 110.6, 143.7], "iao_charge": -0.13, "iao_charge_in_the_clean_stack": -0.12}, {"atom": "As8", "bonds_angstrom": {"Al211": 2.36, "Ga14": 2.405, "Ga11": 2.464}, "bond_angles_degrees": [95.7, 102.7, 125.8], "iao_charge": -0.32, "iao_charge_in_the_clean_stack": -0.07}], "new_bonds_angstrom": {"As1–H243": 1.55}, "broken_bonds_angstrom": {"As1–As8": 3.26}, "largest_move_of_a_host_atom_angstrom": {"within 5 Å": 0.71, "beyond": 0.24}, "included_correction_for_periodic_images_eV": 0.04, "near_atoms_angstrom": {"H243": [-0.51, -1.02, -0.12], "As2": [0.85, 0.79, 0.04], "As1": [-1.58, -2.11, 0.1], "Ga12": [-0.32, 2.38, 1.44], "Ga13": [2.46, -0.28, 1.53], "Al154": [1.03, 1.91, -2.06], "O158": [-0.22, -1.73, -2.71], "Al214": [-1.15, -0.23, -3.13], "O196": [-1.85, 1.27, -2.52], "O148": [0.84, 0.55, -3.24], "As17": [-1.69, 0.89, 2.87], "Ga9": [-3.17, -0.5, 1.34], "Al209": [1.55, -1.21, -2.93], "Ga10": [-0.14, -3.26, 1.68], "As18": [1.2, -1.77, 3.07], "H107": [-2.98, 2.47, 0.24], "Al162": [-1.13, -3.18, -2.09], "As3": [-1.94, 3.55, -0.02], "As8": [-4.09, -4.19, 0.23], "Ga11": [-3.14, 5.18, 1.38], "Ga14": [5.56, -3.44, 1.77], "Al211": [-5.51, -4.26, -1.65]}}, "change of HSE06's formation energy in a cell of twice the area, eV": 0.09, "higher_forms_without_the_electronic_search": {"r²SCAN": [{"eV_higher": 0.03, "net_spin_moment_mu_B": 0, "new_bonds_angstrom": {"As2–H243": 1.54, "Al154–O236": 2.01, "O158–Al231": 1.96}, "broken_bonds_angstrom": {"As1–As8": 3.68, "O148–Al163": 2.97, "O172–Al190": 2.91, "Al191–O236": 3.07}}, {"eV_higher": 0.24, "net_spin_moment_mu_B": 0, "new_bonds_angstrom": {"As1–H243": 1.59}, "broken_bonds_angstrom": {"As1–As8": 3.59}}, {"eV_higher": 0.68, "net_spin_moment_mu_B": 0, "new_bonds_angstrom": {"Al117–O150": 1.88, "Al162–H243": 1.6, "O204–Al211": 1.84}, "broken_bonds_angstrom": {"O132–Al174": 2.67, "O150–Al211": 2.78, "Al162–O204": 3.6}}, {"eV_higher": 0.88, "net_spin_moment_mu_B": 0, "new_bonds_angstrom": {"O158–Al231": 2.07, "Al162–H243": 1.69}, "broken_bonds_angstrom": {"O172–Al190": 2.77}}]}}], "agreement_of_the_functionals": {"formation_energies_of_one_sign": "3 of 3"}, "run_times": ["r²SCAN relaxation in our DFT code, 35 runs (242 to 243 atoms): 132 to 1,084 s each on 16 vCPUs (AMD EPYC, AMD EPYC 9755, Intel Xeon, Intel Xeon 6975P-C).", "search of the defect's forms with the learned potential PET-MAD, 2 runs (243 atoms): 316 to 322 s each on 16 vCPUs (AMD EPYC, Intel Xeon).", "r²SCAN single point with a search for lower states in our DFT code, 5 runs (242 to 243 atoms): 100 to 790 s each on 32 vCPUs (AMD EPYC, Intel Xeon).", "r²SCAN rough single points on the proposed forms in our DFT code, 8 runs (243 atoms): 147 to 858 s each on 16 vCPUs (AMD EPYC, AMD EPYC 9755, Intel Xeon, Intel Xeon Platinum 8488C).", "relaxations with a learned potential, and not DFT, 6 runs (243 atoms): 9 to 18 s each on one shared H100.", "HSE06 relaxation in our DFT code, 2 runs (242 to 484 atoms): 32 to 51 s each on one H200.", "HSE06 single point with a search for lower states in our DFT code (242 atoms): 48 s on one H200.", "HSE06 relaxation in our DFT code, 5 runs (243 atoms): 240 to 750 s each on 32 vCPUs (AMD EPYC, Intel Xeon).", "HSE06 single point with a search for lower states in our DFT code, 5 runs (243 atoms): 886 to 1,065 s each on 32 vCPUs (AMD EPYC).", "HISS single point with a search for lower states in our DFT code, 3 runs (243 atoms): 1,027 to 4,611 s each on 32 vCPUs (AMD EPYC, Intel Xeon).", "HISS single point with a search for lower states in our DFT code (242 atoms): 74 s on one H200.", "TASK single point with a search for lower states in our DFT code, 4 runs (242 to 243 atoms): 99 to 199 s each on 32 vCPUs (AMD EPYC, Intel Xeon).", "HSE06 relaxation in our DFT code, 3 runs (485 atoms): 53 to 112 s each on one H100."]}